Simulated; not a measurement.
{"formula": "BaCu(PO4)Cl", "space_group": "P2_12_12_1", "property": "effective masses", "method": {"name": "r²SCAN without spin–orbit coupling or phonons, as the bare bands' conductivity masses, averaged over each edge's carriers at 300 K", "program": "The DFT code and BoltzTraP2 26.3.1", "known_error": "We have no test on magnets or on bands as narrow as its electrons' and holes', whose masses depend strongly on the functional, and whose real carriers often hop as small polarons."}, "notes": ["A carrier's mass is the harmonic mean over directions.", "The distance to the next band is the least at one k-point, among the states within 0.1 eV of the edge.", "The moments are held in their order, which a real crystal may have lost at 300 K. Another order, even of nearly the same energy, can halve or double a heavy mass.", "Values are capped at 50 mₑ. A heavier mass is only rough, and the interpolation's noise can make it far too light.", "Coordinates of k are in the reciprocal axes of the conventional cell.", "The remaining notes are on the crystal's structure and ground state.", "r²SCAN can choose the wrong magnetic order, or give one to a crystal that really has none."], "caution": "Some of these results are doubtful; see the notes after them.", "structure": {"cell": {"a": 7.291, "b": 7.9, "c": 8.693}, "sites": [["Ba", "4a", 0.1265, 0.0169, 0.2039], ["Cu", "4a", 0.1354, 0.484, 0.6833], ["P", "4a", 0.1267, 0.6843, 0.9191], ["O", "4a", 0.0255, 0.0774, 0.6555], ["O", "4a", 0.0777, 0.8749, 0.914], ["O", "4a", 0.1632, 0.6399, 0.0884], ["O", "4a", 0.2062, 0.3509, 0.3131], ["Cl", "4a", 0.1723, 0.7358, 0.46]], "relaxed_in": "r²SCAN", "starting_structure": "a calculated one from the Materials Project"}, "values": {"electron_mass_mₑ": 18, "electron_masses_by_direction_mₑ": {"along a": 6.6, "along b": "over 50", "along c": "over 50"}, "electron_density_of_states_mass_mₑ": 13, "effective_density_of_conduction_states_at_300_K_per_cm3": 1.2e+21, "conduction_bottom_at": "zone-boundary point k = (0, 0.5, 0.5)", "distance_to_the_next_conduction_band_of_its_spin_eV": 0.0, "hole_mass_mₑ": 6.7, "hole_masses_by_direction_mₑ": {"along a": 4.3, "along c": 9.0, "along b": 9.5}, "hole_density_of_states_mass_mₑ": 6.6, "effective_density_of_valence_states_at_300_K_per_cm3": 4.3e+20, "valence_top_at": "zone-boundary point k = (0, 0, 0.5)", "distance_to_the_next_valence_band_of_its_spin_eV": 0.01}, "ground_state": {"method": "r²SCAN", "program": "dft", "energy_above_hull_meV_per_atom": 0, "magnetic_order": "antiferromagnetic"}, "notes_on_the_results": {"notes": ["Electrons, whose edge lies at the zone-boundary point k = (0, 0.5, 0.5): 6.58 mₑ along a, 90 along b and 1200 along c, with a harmonic mean of 18.3. Their density-of-states mass, with all bands and valleys, is 12.8 mₑ. At the edge's own wavevector, the next band of its spin lies 0.17 eV higher. Among the states within 0.1 eV of the edge, that vertical distance falls to zero.", "The gap of these bands, 1.50 eV, is well under HSE06's, 3.49, but HSE06 can overstate the gaps of such compounds, so either may be the nearer.", "The remaining notes are on the crystal's structure and ground state.", "Without a U, the gap in r²SCAN of a compound with moments on an open d shell can be several times too narrow."]}, "run_times": {"this_property": ["r²SCAN single point with band energies, 5 runs (32 atoms, 96 k-points, spin-polarised): from 39 s (bands at 1 k-point) to 5.3 min (bands at 320 k-points) on 16 vCPUs (AMD EPYC), summing to 16 min.", "BoltzTraP2, band interpolation and Boltzmann transport (32 atoms, 16 bands, 254 irreducible k-points): 5 s on 4 vCPUs (AMD EPYC).", "Together these used 4.3 vCPU-hours."]}}